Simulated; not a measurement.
{"formula": "Sr5Ca3Mn5Ti3O24", "space_group": "P1", "property": "relaxed structure and formation energy", "method": {"name": "r²SCAN+U (U = 1.7 eV on Mn and 1.4 eV on Ti)", "program": "dft", "known_error": "On oxides and halides with a U in our tests, it missed measured formation enthalpies by 0.03 eV per atom and volumes by 1% on average. Its competing phases and elements may have used any of our builds. Put on one zero, their energies agreed within 0.13 meV per atom in nine of ten, but about one magnetic run in fifty ended in another state."}, "notes": ["The hull is built from a list of measured and predicted phases of these elements, in the same method. Most of those were relaxed by a learned potential and then loosely by DFT, which in a few left the potential's cell as it was.", "The energies of the metals with a U, and of O₂, F₂ and Cl₂, each have a shift that is fitted to measured formation enthalpies.", "A label such as Sr1 counts that element's sites, in the structure's order.", "The formation energy is relative to fcc Sr (ferromagnetic in r²SCAN, unlike the real metal; the moments lower that metal by about 8 meV per Sr atom), fcc Ca, Mn's fitted energy, Ti's fitted energy and O₂'s fitted energy.", "In our tests on oxides, the gap in r²SCAN with a U missed measured ones by 0.5 eV on average, and was about as often too wide as too narrow.", "r²SCAN+U can choose the wrong magnetic order, or give one to a crystal that really has none."], "caution": "Some of these results are doubtful; see the notes after them.", "values": {"formation_energy_eV_per_atom": -2.865, "energy_above_hull_meV_per_atom": 30, "band_gap_eV": 1.03, "gap_is_direct": true, "least_direct_gap_eV": 1.03, "density_g_per_cm3": 5.09, "volume_Å3_per_atom": 11.09, "magnetic_order": "ferrimagnetic", "kind_of_order_is_decided_in_this_method": false, "net_moment_μB_per_formula_unit": 3.0, "dimensions_of_bonding": 3, "is_polar": true, "nearest_neighbours_Å": {"Mn–O": 1.87, "Ti–O": 1.91, "Ca–O": 2.41, "Sr–O": 2.48}, "neighbours": {"Sr1, Sr2, Sr3, Sr4 and Sr5": "12 O at 2.48 to 3.09 Å [SrO₁₂ cuboctahedron]", "Ca1": "10 O at 2.44 to 2.79 Å [2 more O at 3.10 to 3.15 Å]", "Ca2 and Ca3": "12 O at 2.41 to 2.98 Å [CaO₁₂ cuboctahedron]", "Mn1, Mn2, Mn3, Mn4 and Mn5": "6 O at 1.87 to 1.95 Å [MnO₆ octahedron]", "Ti1, Ti2 and Ti3": "6 O at 1.91 to 1.99 Å [TiO₆ octahedron]", "O1, O2 and O3": "1 Mn at 1.87 to 1.88 Å, 1 Ti at 1.93 to 1.95 Å (Mn–O–Ti 167 to 169°), 2 Sr at 2.53 to 2.75 Å and 2 Ca (1 at 2.59 to 2.65 and 1 at 2.93 to 2.98 Å)", "O4 and O18": "2 Mn at 1.90 to 1.92 Å (167 to 169° apart), 2 Sr at 2.52 to 2.81 Å and 2 Ca (1 at 2.50 to 2.54 and 1 at 2.80 to 2.90 Å)", "O5, O15 and O16": "1 Mn at 1.88 to 1.89 Å, 1 Ti at 1.97 to 1.98 Å (Mn–O–Ti 163 to 172°), 3 Sr at 2.48 to 2.92 Å and 1 Ca at 2.65 to 2.96 Å", "O6": "1 Mn at 1.88 Å, 1 Ti at 1.93 Å (Mn–O–Ti 161°), 2 Ca at 2.45 and 2.80 Å and 1 Sr at 2.61 Å", "O7": "2 Ti at 1.92 and 1.94 Å (165° apart), 3 Sr (1 at 2.52, 1 at 2.60 and 1 at 2.93 Å) and 1 Ca at 2.92 Å", "O8": "2 Ti at 1.91 Å (159° apart), 2 Ca at 2.43 and 2.81 Å and 1 Sr at 2.66 Å", "O9": "1 Mn at 1.91 Å, 1 Ti at 1.99 Å (Mn–O–Ti 166°) and 4 Sr at 2.53 to 2.94 Å", "O10": "1 Mn at 1.90 Å, 1 Ti at 1.95 Å (Mn–O–Ti 161°), 2 Ca at 2.41 and 2.78 Å and 2 Sr at 2.74 and 3.06 Å", "O11": "2 Ti at 1.93 Å (160° apart), 2 Ca at 2.46 and 2.58 Å and 2 Sr at 2.91 and 3.09 Å", "O12": "2 Ti at 1.94 and 1.96 Å (166° apart) and 4 Sr at 2.53 to 2.97 Å", "O13, O21 and O24": "2 Mn at 1.92 to 1.95 Å (165 to 169° apart), 1 Ca at 2.44 to 2.57 Å and 3 Sr at 2.50 to 2.99 Å", "O14": "1 Mn at 1.90 Å, 1 Ti at 1.97 Å (Mn–O–Ti 165°), 1 Ca at 2.46 Å and 3 Sr (1 at 2.69, 1 at 2.70 and 1 at 3.00 Å)", "O17": "2 Mn at 1.90 and 1.91 Å (169° apart), 2 Sr at 2.49 and 2.71 Å and 2 Ca at 2.63 and 2.79 Å", "O19 and O20": "2 Mn at 1.92 to 1.94 Å (170 to 172° apart) and 4 Sr at 2.54 to 2.86 Å", "O22 and O23": "2 Mn at 1.90 Å (165 to 168° apart), 3 Ca at 2.44 to 2.67 Å and 1 Sr at 2.91 to 2.97 Å"}, "shortest_distances_of_other_pairs_Å": {"Ca–Mn": 3.17, "Sr–Mn": 3.24, "Ca–Ti": 3.25, "Sr–Ti": 3.28, "Ca–Ca": 3.65, "Sr–Sr": 3.73, "Sr–Ca": 3.74, "Ti–Ti": 3.76, "Mn–Ti": 3.76, "Mn–Mn": 3.77}, "lowest_mixture_of_other_formulas": [{"formula": "Sr3MnTi2O9", "space_group": "P-3m1", "share_of_atoms": 0.375, "formation_energy_eV_per_atom": -3.16, "structure_is_from": "Alexandria"}, {"formula": "Sr2MnTiO6", "space_group": "Fm-3m", "share_of_atoms": 0.25, "formation_energy_eV_per_atom": -3.01, "structure_is_from": "the Materials Project"}, {"formula": "Ca2Mn3O8", "space_group": "C2/m", "share_of_atoms": 0.244, "formation_energy_eV_per_atom": -2.432, "structure_is_from": "the Materials Project"}, {"formula": "Ca2MnO4", "space_group": "I4_1/acd", "share_of_atoms": 0.131, "formation_energy_eV_per_atom": -2.784, "structure_is_from": "the Materials Project"}], "energy_above_that_mixture_meV_per_atom": 30}, "structure": {"cell": {"a": 7.633, "b": 7.629, "c": 7.619, "alpha": 90.01, "beta": 89.99, "gamma": 90.19}, "sites": [["Sr", "1a", 0, 0, 0], ["Sr", "1a", -0.0052, -0.0101, 0.4969], ["Sr", "1a", 0.5109, -0.0026, -0.0007], ["Sr", "1a", 0.5, 0.4883, 0.4956], ["Sr", "1a", 0.5039, 0.9877, 0.4962], ["Ca", "1a", 0.5201, 0.4971, -0.0005], ["Ca", "1a", 0.9987, 0.4986, 0.0002], ["Ca", "1a", 0.9897, 0.48, 0.4962], ["Mn", "1a", 0.25, 0.2456, 0.2479], ["Mn", "1a", 0.7528, 0.2455, 0.749], ["Mn", "1a", 0.7536, 0.7399, 0.2468], ["Mn", "1a", 0.7538, 0.7399, 0.749], ["Mn", "1a", 0.7528, 0.2453, 0.247], ["Ti", "1a", 0.2501, 0.2464, 0.7494], ["Ti", "1a", 0.25, 0.7383, 0.2471], ["Ti", "1a", 0.2501, 0.739, 0.7489], ["O", "1a", -0.0038, 0.2278, 0.7277], ["O", "1a", -0.0018, 0.7584, 0.7699], ["O", "1a", -0.0018, 0.752, 0.2258], ["O", "1a", 0, 0.2329, 0.2726], ["O", "1a", 0.2723, 0.2154, 0.4935], ["O", "1a", 0.2311, 0.4887, 0.2846], ["O", "1a", 0.241, 0.7702, 0.497], ["O", "1a", 0.226, 0.4923, 0.7104], ["O", "1a", 0.262, -0.0026, 0.2182], ["O", "1a", 0.2266, 0.2798, 0.002], ["O", "1a", 0.2702, 0.7, 0.998], ["O", "1a", 0.2664, 0.9938, 0.776], ["O", "1a", 0.5028, 0.2663, 0.2209], ["O", "1a", 0.5067, 0.269, 0.7719], ["O", "1a", 0.5083, 0.7273, 0.261], ["O", "1a", 0.5085, 0.7216, 0.7342], ["O", "1a", 0.7751, 0.2363, 0.9985], ["O", "1a", 0.7309, 0.7486, 0.9979], ["O", "1a", 0.7398, 0.9936, 0.2591], ["O", "1a", 0.734, 0.9933, 0.7363], ["O", "1a", 0.734, 0.2597, 0.4974], ["O", "1a", 0.7808, 0.4928, 0.7656], ["O", "1a", 0.773, 0.4927, 0.2291], ["O", "1a", 0.7773, 0.7221, 0.4973]], "relaxed_in": "r²SCAN+U (U = 1.7 eV on Mn and 1.4 eV on Ti)", "before_relaxation": {"source": "a calculated one from the Materials Project", "space_group": "P1", "cell": {"a": 7.735, "b": 7.775, "c": 7.779, "alpha": 90.01, "beta": 90.01, "gamma": 90.01}, "sites": [["Sr", "1a", 0, 0, 0], ["Sr", "1a", 0, 0, 0.4974], ["Sr", "1a", 0.508, 0, 0], ["Sr", "1a", 0.5084, 0.4973, 0.4973], ["Sr", "1a", 0.508, 0.9999, 0.4974], ["Ca", "1a", 0.5095, 0.497, 0.0003], ["Ca", "1a", 0.9984, 0.497, 0.0004], ["Ca", "1a", 0.9989, 0.4969, 0.497], ["Mn", "1a", 0.2534, 0.2499, 0.2482], ["Mn", "1a", 0.7544, 0.2503, 0.7493], ["Mn", "1a", 0.7544, 0.7468, 0.2482], ["Mn", "1a", 0.7544, 0.747, 0.7493], ["Mn", "1a", 0.7545, 0.2501, 0.2481], ["Ti", "1a", 0.2531, 0.2507, 0.7497], ["Ti", "1a", 0.2531, 0.7456, 0.248], ["Ti", "1a", 0.253, 0.7466, 0.7494], ["O", "1a", 0.0011, 0.2528, 0.7491], ["O", "1a", 0.0007, 0.7445, 0.7491], ["O", "1a", 0.001, 0.7445, 0.2483], ["O", "1a", 0.0045, 0.2542, 0.2485], ["O", "1a", 0.2521, 0.2514, 0.4956], ["O", "1a", 0.2522, 0.4954, 0.2468], ["O", "1a", 0.2525, 0.746, 0.4982], ["O", "1a", 0.2526, 0.4981, 0.7502], ["O", "1a", 0.2536, 0.0017, 0.2483], ["O", "1a", 0.2536, 0.2529, 0.0019], ["O", "1a", 0.2536, 0.745, 0.9992], ["O", "1a", 0.2536, 0.9992, 0.7492], ["O", "1a", 0.5037, 0.2517, 0.2459], ["O", "1a", 0.507, 0.2513, 0.7506], ["O", "1a", 0.507, 0.7459, 0.2468], ["O", "1a", 0.5073, 0.7459, 0.7506], ["O", "1a", 0.7543, 0.2543, 0.9986], ["O", "1a", 0.7543, 0.743, 0.9989], ["O", "1a", 0.7543, 0.9986, 0.2485], ["O", "1a", 0.7542, 0.9988, 0.7489], ["O", "1a", 0.7568, 0.2518, 0.4987], ["O", "1a", 0.7568, 0.4984, 0.7514], ["O", "1a", 0.7567, 0.4987, 0.246], ["O", "1a", 0.7568, 0.7454, 0.4985]]}}, "notes_on_the_results": {"notes": ["DFT reaches this structure both by itself and after a learned potential has taken the relaxation's first steps. No distortion of lower symmetry was looked for, except any that an order of spins or orbitals brings, so the crystal may be unstable against one.", "Through its 12 O, each Sr shares faces with 2 to 6 Sr, 0 to 4 Ca, 5 Mn and 3 Ti, and corners with 4 to 8 Sr and 4 to 8 Ca. Through its 10 O, Ca1 shares faces with 4 Sr, 1 Ca and 4 Mn, edges with 1 Ca, 1 Mn and 3 Ti, and corners with 8 Sr and 2 Ca. Through its 12 O, Ca2 shares faces with 2 Sr, 3 Ca, 5 Mn and 3 Ti, an edge with 1 Ca, and corners with 12 Sr. Through its 12 O, Ca3 shares faces with 4 Sr, 2 Ca, 5 Mn and 3 Ti, and corners with 8 Sr and 2 Ca. Through its 6 O, Mn1 shares faces with 5 Sr and 2 Ca, an edge with 1 Ca, and corners with 2 Mn (Mn–O–Mn 165 to 167°) and 4 Ti. Through their 6 O, Mn2 to Mn4 each share faces with 5 Sr and 3 Ca, and corners with 4 Mn (Mn–O–Mn 165 to 172°) and 2 Ti. Through its 6 O, Mn5 shares faces with 5 Sr and 3 Ca, and corners with 6 Mn (Mn–O–Mn 165 to 172°). Through their 6 O, Ti1 and Ti2 each share faces with 5 Sr and 2 Ca, an edge with 1 Ca, and corners with 4 Mn and 2 Ti (Ti–O–Ti 159 to 166°). Through its 6 O, Ti3 shares faces with 5 Sr and 2 Ca, an edge with 1 Ca, and corners with 2 Mn and 4 Ti (Ti–O–Ti 159 to 166°).", "No other structure of this formula was found to lie lower.", "The magnetic order is undecided, since the lowest states are too close to rank with confidence.", "In rougher runs, whose k-points may differ, another magnetic order lies only 1.7 meV per Mn above the one that is given, and has a gap in r²SCAN+U that is about 0.3 eV narrower.", "Occupations of the d shells' natural orbitals, out of 1 for each spin, with U = 1.7 eV on Mn and 1.4 eV on Ti: Mn1, majority 0.99 × 3, 0.47, 0.46 and minority 0.33, 0.30, 0.15 × 2, 0.14; Mn2, majority 0.99 × 3, 0.47, 0.45 and minority 0.32, 0.30, 0.16 × 2, 0.15; Mn3, majority 0.99 × 3, 0.47, 0.45 and minority 0.32, 0.30, 0.16 × 2, 0.15; Mn4, majority 0.99 × 3, 0.47, 0.46 and minority 0.32, 0.30, 0.16 × 2, 0.15. Other sites are left out.", "The band gap is direct, at Γ. Both edges of the gap belong to the minority spin. The conduction bands are as low at the zone-boundary point k = (0.5, 0, 0), to within 0.01 eV. Here k is in the reciprocal axes of the conventional cell."]}, "run_times": {"relaxation_and_ground_state": ["The learned potential PET-OMat, first guess at the structure, which DFT may not use (40 atoms): 17 s on 4 vCPUs (Intel Xeon).", "r²SCAN+U single point, 84 runs: from 24 s (40 atoms, 48 k-points, spin-polarised, light settings) to 4.2 min (80 atoms, 48 k-points, spin-polarised) on 16 vCPUs, summing to 2.1 h.", "r²SCAN+U search for the lowest filling of the orbitals, 2 runs (40 atoms, 8 k-points, spin-polarised, light settings): 71 to 75 s each on 16 vCPUs (Intel Xeon).", "r²SCAN+U relaxation, 4 runs (spin-polarised): from 2.5 min (40 atoms, 48 k-points, 8 steps) to 4.2 min (80 atoms, 12 k-points, 9 steps) on 16 vCPUs (Intel Xeon), summing to 13 min.", "r²SCAN+U single point with band energies, 2 runs (40 atoms, 96 k-points, spin-polarised): 2.5 min (bands at 14 k-points) and 3.2 min (bands at 68 k-points) on 16 vCPUs (Intel Xeon).", "Together these used 38 vCPU-hours."]}}